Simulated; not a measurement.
{"formula": "Sr12Zn5In", "space_group": "Immm", "property": "magnetic moments under pressure", "method": {"name": "r²SCAN, from cells of slightly less and more volume with the shape and atoms relaxed, at 0 K", "program": "dft", "known_error": "In our tests of r²SCAN on three strongly magnetic metals, the net moment's fall with pressure was within 12% of the measured one in two of them, but three times too small in YFe₂, and in 29 crystals whose d ln m/d ln V was 1 or more, another meta-GGA found no magnetic order in half, and typically differed by a factor of two in the rest."}, "notes": ["The remaining notes are on the crystal's structure and ground state.", "r²SCAN can give a metal moments that are too large, or that the real one lacks, and can choose the wrong order."], "caution": "The crystal's structure or ground state is in some doubt; see the notes after the results.", "values": {"log_moment_slope_with_log_volume": 0.03, "hydrostatic_bulk_modulus_GPa": 19.5}, "structure": {"cell": {"a": 10.62, "b": 11.222, "c": 11.609}, "sites": [["Sr", "8l", 0, 0.1839, 0.2452], ["Sr", "8m", 0.3097, 0, 0.3351], ["Sr", "8n", 0.2749, 0.1766, 0], ["Zn", "2a", 0, 0, 0], ["Zn", "4g", 0, 0.338, 0], ["Zn", "4j", 0.5, 0, 0.1093], ["In", "2c", 0.5, 0.5, 0]], "relaxed_in": "r²SCAN", "starting_structure": "a calculated one from the Alexandria database"}, "ground_state": {"method": "r²SCAN", "program": "dft", "energy_above_hull_meV_per_atom": 26, "magnetic_order": "ferromagnetic", "kind_of_order_is_decided_in_this_method": false}, "notes_on_the_results": {"notes": ["With 2% less and more volume (steps of 0.02 in ln V), and the shape and atoms relaxed, in the same magnetic order, the pressure changes by +0.41 and −0.37 GPa, which is a bulk modulus of 19.5 GPa. Each 1% of volume changes a by 0.35%, b by 0.38% and c by 0.27%.", "The integral of the spin density's size, which is 0.28 μB per atom, changes by −0.04% when squeezed and by +0.07% when stretched, so d ln m/d ln V is 0.03. The net moment changes by −0.040 and +0.048 μB per formula unit.", "The remaining notes are on the crystal's structure and ground state.", "The magnetic order is undecided, since the lowest states are too close to rank with confidence."]}, "run_times": {"this_property": ["r²SCAN relaxation in a fixed cell, 6 runs (18 atoms, 5×5×5 k-mesh, spin-polarised): from 2.3 min to 4.4 min (both of those: 3 steps) on 16 vCPUs (Intel Xeon), summing to 18 min."]}}